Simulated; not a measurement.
{"formula": "LiMnO2", "space_group": "I4_1/amd", "property": "electric field gradients and quadrupole couplings", "method": {"name": "r²SCAN+U (U = 1.7 eV on Mn)", "program": "dft", "known_error": "In our tests on 74 crystals, none a known magnet or with a U, 83 quadrupole couplings lay typically 10% from the measured ones, but small ones can be far off, and in four salts with nearly degenerate d orbitals Fe's Mössbauer splittings were mostly 1.6 to 3 times too large."}, "notes": ["The gradients are for atoms at rest. Vzz is the tensor's principal value of largest size. A coupling is the size of eQVzz/h, for the isotope's tabulated quadrupole moment Q (Stone, IAEA, INDC(NDS)-0833, 2021).", "The gradients are those of the magnetic state, whose order, uneven filling of the orbitals or slight distortion can give a site a gradient or an asymmetry that the structure's symmetry forbids. Where it makes a site's atoms differ, the largest is given. An NQR line leaves out the hyperfine field of that order, which would split it.", "The remaining notes are on the crystal's structure and ground state.", "A real form can lie above another if it is made at high pressure or temperature. DFT can also misrank two forms, as r²SCAN puts rutile above anatase, and hcp Co above bcc.", "In our tests on oxides, the gap in r²SCAN with a U missed measured ones by 0.5 eV on average, and was about as often too wide as too narrow.", "r²SCAN+U can choose the wrong magnetic order, or give one to a crystal that really has none."], "caution": "Some of these results are doubtful; see the notes after them.", "structure": {"origin_choice": 2, "cell": {"a": 5.656, "c": 9.241}, "sites": [["Li", "8c", 0, 0, 0], ["Mn", "8d", 0, 0, 0.5], ["O", "16h", 0, 0.0187, 0.2494]], "relaxed_in": "r²SCAN+U (U = 1.7 eV on Mn)", "starting_structure": "a measured one from the Crystallography Open Database"}, "values": {"sites": {"Li": {"Vzz_1e21_V_per_m2": 0.095, "asymmetry": 0.79, "isotope": "7Li", "quadrupole_coupling_size_MHz": 0.091, "highest_NQR_line_MHz": 0.05}, "Mn": {"Vzz_1e21_V_per_m2": -1.59, "asymmetry": 0.42, "Vzz_axis": "at right angles to c", "isotope": "55Mn", "quadrupole_coupling_size_MHz": 12.7, "highest_NQR_line_MHz": 3.69}, "O": {"Vzz_1e21_V_per_m2": -2.64, "asymmetry": 0.82, "isotope": "17O", "quadrupole_coupling_size_MHz": 1.63, "highest_NQR_line_MHz": 0.445}}}, "ground_state": {"method": "r²SCAN+U", "program": "dft", "energy_above_hull_meV_per_atom": 17, "magnetic_order": "antiferromagnetic"}, "notes_on_the_results": {"notes": ["By Löwdin's projections, Mn's d orbitals hold 5.09 electrons, and dxy + dx²−y² − (dxz + dyz)/2 − dz² is +0.18, with z along the axis of Vzz. These counts move charge from anions to cations, so they compare only between sites with like neighbours, and to about 0.03 electron. A positive imbalance makes Vzz more positive, but uneven p orbitals, which aren't counted, often outweigh it.", "Where the asymmetry is near 1, Vzz's sign and axis say little.", "The remaining notes are on the crystal's structure and ground state.", "The crystal lies 17 meV per atom above another structure of this formula, one built by analogy with a form of LiDyO₂, in space group P2_1/c.", "In its magnetic order, a distortion strains the crystal by up to 0.2%, which is averaged out in the structure that is given.", "The electrons with a U may settle in several states, and this is the lowest that a search found in this cell."]}, "run_times": {"this_property": ["r²SCAN+U single point with electric field gradients (16 atoms, 245 k-points, spin-polarised): 16 s on 16 vCPUs (AMD EPYC).", "r²SCAN+U single point (16 atoms, 245 k-points, spin-polarised): 23 s on 16 vCPUs (AMD EPYC).", "Together these used 10 vCPU-minutes."]}}